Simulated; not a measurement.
{"formula": "K2PdO3", "space_group": "P6_3/mcm", "property": "relaxed structure and formation energy", "method": {"name": "r²SCAN", "program": "dft", "known_error": "On oxides and halides in our tests, it missed measured formation enthalpies by 0.07 eV per atom and volumes by 1% on average. Its competing phases and elements may have used any of our builds. Put on one zero, their energies agreed within 0.13 meV per atom in nine of ten, but about one magnetic run in fifty ended in another state."}, "notes": ["A learned potential took the relaxation's first steps, and DFT finished it. No distortion of lower symmetry was looked for, except any that an order of spins or orbitals brings, so the crystal may be unstable against one.", "The hull is built from a list of measured and predicted phases of these elements, in the same method. Most of those were relaxed by a learned potential and then loosely by DFT, which in a few left the potential's cell as it was.", "In our tests the cohesive energies of 22 transition metals missed by 0.4 eV per atom on average, and a compound carries its elements' errors in proportion.", "The formation energy is relative to bcc K, fcc Pd (ferromagnetic in r²SCAN, unlike the real metal; the moments lower that metal by about 10 meV per Pd atom) and O₂ molecules.", "In our tests on compounds of Rh, Ir, Pd, Pt or Au with oxygen or a halogen, the gap in r²SCAN was typically 30 to 50% narrower than HSE06's, which may itself be too wide."], "values": {"formation_energy_eV_per_atom": -1.136, "energy_above_hull_meV_per_atom": 0, "cohesive_energy_eV_per_atom": 3.52, "band_gap_eV": 1.92, "gap_is_direct": false, "least_direct_gap_eV": 1.99, "density_g_per_cm3": 4.41, "volume_Å3_per_atom": 14.59, "magnetic_order": "none", "dimensions_of_bonding": 3, "is_polar": false, "nearest_neighbours_Å": {"Pd–O": 2.05, "K–O": 2.69}, "neighbours": {"K": "6 O at 2.69 Å", "Pd": "6 O at 2.05 Å [PdO₆ octahedron, angles 77 to 103°]", "O": "2 Pd at 2.05 Å (88° apart) and 4 K at 2.69 Å"}, "shortest_distances_of_other_pairs_Å": {"K–K": 2.83, "Pd–Pd": 2.83, "K–Pd": 3.45}, "lowest_mixture_of_other_formulas": [{"formula": "K3Pd2O4", "space_group": "Cmcm", "share_of_atoms": 0.75, "formation_energy_eV_per_atom": -1.158, "structure_is_from": "the Materials Project"}, {"formula": "KO2", "space_group": "Immm", "share_of_atoms": 0.25, "formation_energy_eV_per_atom": -0.945, "structure_is_by_analogy": true}], "energy_above_that_mixture_meV_per_atom": -31}, "measured": ["Measured on K2PdO3 (orthorhombic): density 3.6 g/cm³ (single crystal, X-ray density, X-ray diffraction)."], "structure": {"cell": {"a": 5.974, "c": 5.663}, "sites": [["K", "4d", "1/3", "2/3", 0], ["Pd", "2b", 0, 0, 0], ["O", "6g", 0.2474, 0, 0.25]], "relaxed_in": "r²SCAN", "before_relaxation": {"source": "a calculated one from the Alexandria database", "space_group": "P6_3/mcm", "cell": {"a": 6.064, "c": 5.77}, "sites": [["K", "4d", "1/3", "2/3", 0], ["Pd", "2b", 0, 0, 0], ["O", "6g", 0.2475, 0, 0.25]]}}, "notes_on_the_results": {"notes": ["Through its 6 O, Pd shares faces with 2 Pd. That count leaves out K.", "Learned potentials relaxed some other structures of this formula and put them higher, and DFT didn't calculate them. The nearest is in space group C2/m, and is estimated to lie about 95 meV per atom higher.", "The relaxed crystal is itself among the listed phases, one from Alexandria.", "No moments survive from a start with parallel spins.", "The band gap is indirect, from M to L. The least direct gap lies at M."]}, "run_times": {"relaxation_and_ground_state": ["The learned potential PET-MAD, first guess at the structure, which DFT may not use (12 atoms): 14 s on 4 vCPUs (AMD EPYC).", "r²SCAN single point, 2 runs (12 atoms): 10 s (4×4×4 k-mesh, spin-polarised) and 11 s (7×7×7 k-mesh) on 4 vCPUs (Intel Xeon).", "r²SCAN relaxation (12 atoms, 4×4×4 k-mesh, 6 steps): 10 s on 4 vCPUs (Intel Xeon).", "r²SCAN single point with band energies, 2 runs (12 atoms, 4×4×4 k-mesh): 6 s (bands at 31 k-points) and 15 s (bands at 62 k-points) on 4 vCPUs.", "Together these used 4.4 vCPU-minutes."]}}